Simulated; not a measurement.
{"formula": "In4Ga5Sn", "space_group": "P4/nmm", "property": "relaxed structure and formation energy", "method": {"name": "r²SCAN", "program": "dft", "known_error": "On alloys and other crystals with few anions or none in our tests, it missed measured formation enthalpies by 0.05 eV per atom and volumes by 1.5% on average. Its competing phases and elements may have used any of our builds. Put on one zero, their energies agreed within 0.13 meV per atom in nine of ten, but about one magnetic run in fifty ended in another state."}, "notes": ["DFT took every step of the relaxation. No distortion of lower symmetry was looked for, except any that an order of spins or orbitals brings, so the crystal may be unstable against one.", "The values with spin–orbit coupling rest on a further run, with no atom moved. All the others leave it out.", "The hull is built from a list of measured and predicted phases of these elements, in the same method. Most of those were relaxed by a learned potential and then loosely by DFT, which in a few left the potential's cell as it was.", "The states at the Fermi level are averaged over about 0.1 eV.", "A label such as Ga1 counts that element's sites, in the structure's order.", "The formation energy is relative to tetragonal In, α-Ga and grey Sn.", "Our list of phases has no other structure of this formula, so none was compared.", "r²SCAN puts grey tin, the reference for Sn, about 0.1 eV per atom too far below white tin, the metal (against the real difference in Mehl et al., arXiv:2010.07168). So a metal's formation energy can be about 0.1 eV too high for each Sn atom, as our fit to measured intermetallics also finds, with a wide scatter. That changes its energy above the hull only where elemental Sn is a competing phase."], "caution": "Some of these results are doubtful; see the notes after them.", "values": {"formation_energy_eV_per_atom": 0.082, "energy_above_hull_meV_per_atom": 82, "cohesive_energy_eV_per_atom": 2.62, "band_gap_eV": 0.0, "states_at_fermi_level_per_eV_per_atom": 0.42, "unenhanced_sommerfeld_coefficient_mJ_per_K2_per_mol_of_atoms": 1.0, "density_g_per_cm3": 6.67, "volume_Å3_per_atom": 23.07, "magnetic_order": "none", "formation_energy_with_spin_orbit_eV_per_atom": 0.081, "band_gap_with_spin_orbit_eV": 0.0, "states_at_fermi_level_with_spin_orbit_per_eV_per_atom": 0.42, "dimensions_of_bonding": 3, "is_polar": false, "nearest_neighbours_Å": {"Ga–Ga": 2.49, "In–Ga": 2.88, "Ga–Sn": 3.34}, "neighbours": {"In": "3 Ga (1 at 2.88 and 2 at 2.93 Å), 4 In (2 at 2.97 and 2 at 3.25 Å) and 1 Sn at 3.51 Å", "Ga1": "4 Ga at 2.66 Å and 4 In at 2.88 Å", "Ga2": "4 Ga (1 at 2.49, 1 at 2.66 and 2 at 2.72 Å), 2 In at 2.93 Å and 2 Sn at 3.34 Å", "Sn": "8 Ga at 3.34 Å and 4 In at 3.51 Å"}, "lowest_mixture_of_other_formulas": [{"formula": "Ga", "share_of_atoms": 0.5}, {"formula": "In", "share_of_atoms": 0.4}, {"formula": "Sn", "share_of_atoms": 0.1}], "energy_above_that_mixture_meV_per_atom": 82}, "structure": {"origin_choice": 2, "cell": {"a": 8.773, "c": 5.996}, "sites": [["In", "8i", 0.25, 0.512, 0.4709], ["Ga", "2c", 0.25, 0.25, 0.7612], ["Ga", "8j", 0.0948, 0.0948, 0.068], ["Sn", "2a", 0.75, 0.25, 0]], "relaxed_in": "r²SCAN", "before_relaxation": {"source": "a calculated one from the Alexandria database", "space_group": "Pmmn", "origin_choice": 2, "cell": {"a": 8.827, "b": 9.087, "c": 5.884}, "sites": [["In", "4e", 0.25, 0.0287, 0.0627], ["In", "4f", 0.5486, 0.25, 0.1339], ["Ga", "2a", 0.25, 0.25, 0.4148], ["Ga", "8g", 0.0549, 0.0866, 0.6641], ["Sn", "2b", 0.25, 0.75, 0.397]]}}, "notes_on_the_results": {"notes": ["The crystal's relaxation began in space group Pmmn with 20 atoms in the primitive cell, and ended within 0.03 Å of the higher symmetry of space group P4/nmm.", "Started from a learned potential's guess instead, DFT relaxes the crystal into another form, which isn't clearly lower.", "No lower state came from starting with parallel or opposed spins."]}, "run_times": {"relaxation_and_ground_state": ["The learned potential PET-MAD, first guess at the structure, which DFT may not use (20 atoms): 21 s on 4 vCPUs (Intel Xeon).", "r²SCAN single point, 5 runs (20 atoms): from 18 s (72 k-points, light settings) to 41 s (24 k-points, spin-polarised) on 4 vCPUs (Intel Xeon), summing to 2.5 min.", "r²SCAN single point, 8 runs: from 12 s (20 atoms, 72 k-points, spin-polarised, light settings) to 41 s (40 atoms, 36 k-points, spin-polarised, light settings) on 16 vCPUs, summing to 3.3 min.", "r²SCAN relaxation, 6 runs (20 atoms): from 16 s (45 k-points, 5 steps) to 83 s (192 k-points, 12 steps) on 16 vCPUs (Intel Xeon), summing to 3.8 min.", "r²SCAN single point with band energies (20 atoms, 120 k-points, bands at 116 k-points): 32 s on 16 vCPUs (Intel Xeon).", "r²SCAN single point with density of states (20 atoms, 54 k-points, 432-point k-mesh for the density of states): 28 s on 16 vCPUs (Intel Xeon).", "r²SCAN+SOC single point with density of states (20 atoms, 54 k-points, 432-point k-mesh for the density of states): 90 s on 16 vCPUs (Intel Xeon).", "Together these used 2.8 vCPU-hours."]}}